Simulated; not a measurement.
{"material": "amorphous SiO₂/largely crystalline HfO₂ with an oxide layer of Te", "family": "dipole layers between amorphous silica and largely crystalline hafnia", "design": {"dopant": "Te", "codopant": null, "share": 50}, "added_cations_1e14_per_cm2": {"Te": 7.26}, "method": "Learned potentials made this structure. NEP89 quenched the two films, and PET-MAD relaxed them, and then, with every mass set to 25 u, melted the middle of the stack at 5000 K, held it at 3200 K for 4.5 ps, cooled it to 1400 K in 9 ps and then to 100 K, and relaxed it. r²SCAN at 500 eV (PAW, Γ point, dipole correction) then relaxed it for up to 12 steps, towards 0.12 eV/Å. Atoms tagged 0 stayed where the potentials put them, and those tagged 2 moved as one body. The undoped stacks' and crystalline oxides' values were calculated beforehand in the DFT code, with the same PAW files. A threshold shift is the vacuum step of a blank, which is the same stack with a layer of HfO₂, less this stack's.", "check_against_measurements": "This method missed its check: for six elements, differences between mean shifts were 0.32 V off, where 0.25 was allowed and predicting no change gives 0.44. That supports a large change's direction, and not its size. The other quantities are unchecked. No measured shift was compared for Te.", "limits": "There is no silicon channel, gate metal or fixed charge, and the layer was put at the interface by hand. The potentials have no explicit long-range electrostatics. PET-MAD's energies favour large dipoles more than r²SCAN's do, so it probably exaggerates differences between layers. The slab's free faces can set its gap. The melt's height is fixed by an assumed volume for each oxide, which the added thickness mostly repeats.", "note": "This is one small glass. Its step scatters from glass to glass by 0.6 to 1.2 V, depending on the layer, so only the mean of many is a prediction. A state's shares are as the DFT code divides it among the atoms, and another division would give other shares.", "zero_of_the_shifts": "The blank only adds HfO₂ to HfO₂, which should shift nothing, yet its vacuum step lies 0.26 ± 0.05 V from that of the stack with no layer, for an unknown cause. So the zero of these shifts is unsure by about that much, and those from the blank were mostly more negative than the measured ones.", "threshold_shift_of_all_cells_V": {"mean": -0.907, "standard_error": 0.072, "cells": 128, "mean_from_the_stack_with_no_layer": -0.642}, "r2SCAN": {"vacuum_step_hafnia_less_silica_eV": -0.586, "slab_gap_eV": 3.318, "highest_filled_state_shares": {"O": 0.95, "Si": 0.0, "Hf": 0.04, "Te": 0.01}, "lowest_empty_state_shares": {"O": 0.43, "Si": 0.02, "Hf": 0.02, "Te": 0.53}, "threshold_shift_V": -0.803, "largest_force_left_eV_per_angstrom": 0.061, "dopants": {"Te": {"effective_coordination_number": 3.38, "oxygen_bond_angstrom": 1.937, "share_of_its_oxygens_on_Si": 0.28, "share_of_its_oxygens_on_Hf": 0.6}}, "Si_O_Si_bridges": 43, "oxygens_on_one_Si": 10, "O_O_bonds": 0}, "structure_from_the_learned_potentials": {"cell_angstrom": [10.5, 10.5, 30.0], "elements": "O O O Si O O Si Si O O O O O O Si O O Si Si O O O Si O O Si Si Si Si O O O Si Si O O O O O O O O O Si O Si O O O O O O Si Si Si O Si O Si O Si O O Si O Si Si O O O O O O O Hf O O O Hf O O O Hf O O O O Hf Hf Hf O Hf Hf Hf O Hf Hf O Hf O Hf Hf O O O Hf Hf O O O O O Hf O O O Hf O O O Hf Hf O Hf O Hf Hf O O O O O O O O O Hf O O O O O O O O O O Te Te Te Te O O O O O O O O O O Te Te O O O Te Te", "tags": "001010111011001110000110000011110101011110001100110011000111111100001100212122211211121222112121112111212212211112122212222121111112221122221212111111111111111111111111", "positions_angstrom": [[1.993, 1.491, 8.912], [4.124, 2.274, 7.515], [1.818, 0.97, 13.019], [9.264, 4.665, 5.991], [8.174, 0.783, 10.272], [5.684, 2.677, 5.484], [4.84, 10.212, 9.55], [4.539, 4.611, 12.359], [6.61, 2.03, 11.821], [8.797, 4.752, 7.545], [8.914, 8.872, 10.085], [1.209, 5.747, 9.751], [2.145, 7.383, 7.975], [10.11, 0.345, 8.667], [6.669, 5.669, 10.449], [10.479, 10.066, 11.883], [3.028, 3.685, 9.824], [0.971, 0.713, 7.905], [4.201, 2.12, 5.909], [4.209, 0.537, 5.547], [8.827, 8.846, 6.0], [4.205, 3.013, 12.248], [8.708, 10.234, 9.229], [0.707, 1.694, 6.622], [6.186, 9.282, 5.98], [2.077, 8.446, 6.742], [9.853, 7.606, 6.31], [4.667, 9.713, 6.368], [4.996, 1.702, 11.745], [6.063, 8.766, 12.502], [8.172, 5.946, 11.02], [6.743, 4.941, 9.004], [0.854, 7.152, 8.94], [8.787, 6.374, 12.444], [7.365, 2.613, 7.614], [5.908, 4.749, 11.508], [4.688, 10.034, 7.956], [4.086, 9.073, 10.514], [9.907, 7.523, 12.175], [0.877, 8.269, 10.118], [4.416, 0.536, 12.749], [10.065, 7.369, 7.937], [2.804, 2.816, 5.336], [7.881, 3.848, 8.532], [4.646, 1.211, 10.198], [8.076, 2.115, 11.086], [1.689, 9.894, 7.347], [1.978, 3.761, 7.613], [1.095, 4.083, 11.816], [5.858, 7.057, 10.398], [3.549, 8.567, 6.067], [7.71, 10.076, 8.004], [3.124, 0.228, 13.69], [2.118, 4.748, 10.712], [2.926, 2.761, 8.482], [8.186, 3.61, 5.318], [1.425, 3.113, 6.228], [6.301, 9.642, 10.037], [6.777, 8.276, 13.876], [9.313, 2.153, 12.163], [5.588, 8.52, 10.984], [9.483, 5.114, 13.203], [7.764, 9.356, 14.623], [10.17, 8.709, 11.086], [9.304, 6.249, 5.574], [7.235, 2.443, 5.992], [7.643, 9.903, 6.393], [7.726, 0.898, 5.702], [8.369, 3.289, 9.986], [3.296, 5.438, 11.65], [0.268, 4.088, 5.657], [0.856, 7.983, 5.759], [8.285, 4.858, 24.63], [9.64, 8.441, 21.038], [1.741, 3.106, 24.254], [9.015, 3.972, 17.998], [8.282, 1.359, 24.626], [0.269, 10.107, 22.868], [9.656, 8.356, 23.155], [6.763, 9.494, 20.227], [9.036, 1.46, 16.553], [0.267, 3.108, 22.867], [5.851, 5.806, 15.445], [0.112, 6.478, 18.098], [9.583, 4.972, 20.964], [2.992, 10.114, 22.671], [9.478, 7.363, 15.81], [1.741, 10.107, 24.256], [1.742, 6.605, 24.25], [6.992, 6.606, 24.258], [4.363, 1.564, 20.888], [9.065, 9.189, 16.128], [4.407, 8.358, 23.152], [2.007, 5.928, 17.643], [3.036, 8.358, 24.622], [10.445, 6.642, 20.076], [0.212, 2.874, 17.224], [10.472, 4.63, 15.851], [6.988, 3.106, 24.254], [8.33, 6.813, 19.488], [8.983, 3.105, 19.979], [6.653, 7.94, 18.56], [0.592, 1.357, 24.682], [0.352, 2.722, 14.22], [3.036, 4.856, 24.62], [9.655, 1.357, 23.155], [4.808, 10.109, 19.956], [5.844, 8.36, 24.682], [5.517, 3.105, 22.864], [2.107, 3.924, 17.297], [4.175, 1.155, 17.812], [1.615, 7.952, 20.405], [8.821, 5.584, 16.731], [2.994, 6.608, 22.666], [8.185, 9.254, 17.924], [5.52, 6.608, 22.868], [4.403, 1.356, 23.154], [0.594, 4.859, 24.68], [4.431, 5.129, 16.702], [8.243, 10.107, 22.671], [6.99, 10.107, 24.254], [9.653, 4.857, 23.155], [8.286, 8.357, 24.628], [8.663, 10.107, 20.216], [0.594, 8.354, 24.681], [7.286, 5.83, 20.819], [3.501, 6.706, 20.331], [7.651, 6.967, 13.409], [3.428, 6.998, 18.425], [4.201, 8.541, 21.015], [7.202, 4.05, 20.204], [8.242, 6.607, 22.672], [0.27, 6.606, 22.86], [5.843, 4.856, 24.679], [9.383, 1.307, 21.034], [5.714, 6.695, 19.947], [4.406, 4.856, 23.15], [5.841, 1.356, 24.681], [2.988, 3.102, 22.667], [3.034, 1.358, 24.63], [4.149, 4.74, 21.038], [8.239, 3.11, 22.67], [6.985, 6.674, 17.091], [5.522, 10.108, 22.862], [10.468, 9.925, 19.067], [5.152, 9.212, 18.253], [3.475, 0.752, 15.186], [4.143, 3.23, 16.97], [1.306, 9.855, 20.406], [1.302, 8.036, 14.533], [3.252, 3.138, 20.402], [7.84, 1.439, 19.061], [0.298, 2.677, 19.142], [7.582, 4.897, 15.386], [5.679, 7.719, 14.89], [4.801, 5.058, 13.866], [1.797, 5.55, 19.81], [6.305, 2.988, 17.033], [4.362, 3.565, 18.846], [2.769, 10.208, 19.251], [2.132, 7.168, 15.94], [2.883, 0.039, 16.975], [7.237, 1.346, 17.242], [0.516, 9.537, 15.414], [2.776, 9.106, 13.85], [1.467, 1.261, 16.947], [0.689, 4.512, 13.778], [10.391, 0.98, 13.279]]}, "structure_after_r2SCAN": {"cell_angstrom": [10.5, 10.5, 30.0], "elements": "O O O Si O O Si Si O O O O O O Si O O Si Si O O O Si O O Si Si Si Si O O O Si Si O O O O O O O O O Si O Si O O O O O O Si Si Si O Si O Si O Si O O Si O Si Si O O O O O O O Hf O O O Hf O O O Hf O O O O Hf Hf Hf O Hf Hf Hf O Hf Hf O Hf O Hf Hf O O O Hf Hf O O O O O Hf O O O Hf O O O Hf Hf O Hf O Hf Hf O O O O O O O O O Hf O O O O O O O O O O Te Te Te Te O O O O O O O O O O Te Te O O O Te Te", "tags": "001010111011001110000110000011110101011110001100110011000111111100001100212122211211121222112121112111212212211112122212222121111112221122221212111111111111111111111111", "positions_angstrom": [[1.993, 1.491, 8.912], [4.124, 2.274, 7.515], [1.853, 1.026, 12.903], [9.264, 4.665, 5.991], [8.182, 0.821, 10.26], [5.684, 2.677, 5.484], [4.834, 10.282, 9.53], [4.486, 4.675, 12.252], [6.629, 2.136, 11.754], [8.797, 4.752, 7.545], [8.892, 8.898, 10.071], [1.163, 5.728, 9.708], [2.145, 7.383, 7.975], [10.11, 0.345, 8.667], [6.648, 5.728, 10.358], [10.499, 10.088, 11.856], [3.051, 3.709, 9.791], [0.971, 0.713, 7.905], [4.201, 2.12, 5.909], [4.209, 0.537, 5.547], [8.827, 8.846, 6.0], [4.199, 3.07, 12.165], [8.7, 10.261, 9.226], [0.707, 1.694, 6.622], [6.186, 9.282, 5.98], [2.077, 8.446, 6.742], [9.853, 7.606, 6.31], [4.667, 9.713, 6.368], [5.028, 1.792, 11.644], [5.978, 8.726, 12.426], [8.149, 5.973, 10.945], [6.722, 4.928, 8.955], [0.854, 7.152, 8.94], [8.747, 6.378, 12.388], [7.365, 2.613, 7.614], [5.85, 4.844, 11.414], [4.688, 10.034, 7.956], [4.057, 9.127, 10.445], [9.816, 7.578, 12.161], [0.857, 8.252, 10.128], [4.472, 0.583, 12.584], [10.065, 7.369, 7.937], [2.804, 2.816, 5.336], [7.881, 3.848, 8.532], [4.668, 1.312, 10.093], [8.117, 2.158, 11.068], [1.689, 9.894, 7.347], [1.978, 3.761, 7.613], [1.097, 4.016, 11.722], [5.856, 7.123, 10.231], [3.549, 8.567, 6.067], [7.71, 10.076, 8.004], [3.183, 0.272, 13.518], [2.091, 4.742, 10.644], [2.926, 2.761, 8.482], [8.186, 3.61, 5.318], [1.425, 3.113, 6.228], [6.285, 9.724, 10.04], [6.747, 8.289, 13.779], [9.346, 2.168, 12.144], [5.55, 8.548, 10.899], [9.523, 5.134, 13.086], [7.789, 9.384, 14.402], [10.143, 8.736, 11.072], [9.304, 6.249, 5.574], [7.235, 2.443, 5.992], [7.643, 9.903, 6.393], [7.726, 0.898, 5.702], [8.427, 3.322, 9.964], [3.23, 5.494, 11.568], [0.268, 4.088, 5.657], [0.856, 7.983, 5.759], [8.107, 4.895, 24.273], [9.513, 8.525, 20.689], [1.563, 3.143, 23.897], [9.033, 3.942, 17.676], [8.104, 1.396, 24.269], [0.091, 10.144, 22.512], [9.478, 8.393, 22.798], [6.617, 9.543, 19.829], [9.059, 1.436, 16.229], [0.089, 3.145, 22.51], [5.922, 5.796, 15.235], [-0.121, 6.571, 17.838], [9.448, 4.959, 20.631], [2.814, 10.15, 22.314], [9.428, 7.354, 15.487], [1.563, 10.144, 23.899], [1.564, 6.642, 23.893], [6.814, 6.643, 23.901], [4.177, 1.571, 20.57], [9.108, 9.164, 15.892], [4.229, 8.395, 22.795], [1.742, 5.903, 17.363], [2.858, 8.396, 24.265], [10.267, 6.695, 19.822], [0.247, 2.804, 16.945], [10.628, 4.754, 15.706], [6.81, 3.143, 23.898], [8.15, 6.871, 19.32], [8.896, 3.129, 19.625], [6.544, 7.929, 18.263], [0.414, 1.394, 24.325], [0.392, 2.786, 14.164], [2.858, 4.893, 24.264], [9.477, 1.394, 22.798], [4.678, 10.138, 19.552], [5.666, 8.397, 24.326], [5.339, 3.142, 22.507], [2.133, 3.917, 17.11], [4.262, 1.009, 17.61], [1.456, 8.019, 20.045], [8.813, 5.582, 16.473], [2.816, 6.645, 22.309], [8.084, 9.225, 17.609], [5.342, 6.645, 22.511], [4.225, 1.393, 22.798], [0.416, 4.896, 24.323], [4.57, 5.06, 16.506], [8.065, 10.144, 22.314], [6.812, 10.144, 23.898], [9.475, 4.894, 22.798], [8.108, 8.394, 24.271], [8.519, 10.153, 19.829], [0.416, 8.391, 24.324], [7.062, 5.786, 20.508], [3.336, 6.753, 19.967], [7.548, 6.917, 13.32], [3.24, 6.915, 18.058], [4.056, 8.574, 20.643], [7.103, 4.053, 19.765], [8.064, 6.644, 22.315], [0.092, 6.643, 22.504], [5.665, 4.894, 24.322], [9.226, 1.332, 20.682], [5.544, 6.686, 19.602], [4.228, 4.893, 22.793], [5.663, 1.393, 24.324], [2.81, 3.139, 22.31], [2.856, 1.395, 24.273], [3.983, 4.774, 20.685], [8.061, 3.147, 22.314], [7.022, 6.579, 16.885], [5.344, 10.145, 22.505], [10.33, 9.95, 18.681], [4.974, 9.07, 17.922], [3.593, 0.782, 14.996], [4.163, 3.241, 16.75], [1.147, 9.91, 20.033], [1.392, 8.053, 14.23], [3.133, 3.149, 20.057], [7.768, 1.433, 18.652], [0.246, 2.584, 18.846], [7.629, 4.847, 15.109], [5.693, 7.765, 14.85], [4.714, 5.141, 13.746], [1.585, 5.596, 19.497], [6.307, 2.958, 16.691], [4.394, 3.46, 18.617], [2.618, 10.198, 18.886], [2.078, 7.173, 15.682], [2.938, -0.016, 16.711], [7.225, 1.324, 16.836], [0.537, 9.512, 15.094], [2.874, 9.149, 13.662], [1.552, 1.253, 16.666], [0.741, 4.558, 13.65], [10.444, 1.012, 13.24]]}, "run_times": ["melt and quench of 2 cells with the learned potential PET-MAD, 64 runs (168 atoms): 2,813 to 6,024 s each on 4 vCPUs (AMD EPYC, Intel Xeon).", "r²SCAN relaxation, 128 runs (168 atoms): 122 to 810 s each on 16 vCPUs (AMD EPYC, Intel Xeon).", "HSE06 single point, 4 runs (168 atoms): 427 to 714 s each on 16 vCPUs (AMD EPYC, Intel Xeon)."]}